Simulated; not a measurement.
{"formula": "NpBr3", "space_group": "Cmcm", "property": "band gap", "method": {"name": "HSE06, without phonons or spin–orbit coupling", "program": "dft", "known_error": "We have no test on such magnets, and in our tests on four magnetic dioxides of actinides HSE06 missed the measured gap by 0.3 eV on average."}, "notes": ["Whether the gap is direct is judged in the zone of the magnetic cell, which is twice as large as the crystal's primitive cell and folds its bands.", "Spin–orbit coupling, which is left out, splits a partly filled f shell, and may change this gap markedly.", "The remaining notes are on the crystal's structure and ground state.", "A partly filled 5f shell has several states in r²SCAN, and a calculation can end in one that is up to 0.1 eV per atom above the lowest, with another gap and another ranking of the magnetic orders.", "The ground state's moments on neptunium are the spins alone, without the orbital moments that spin–orbit coupling brings. The real moments on neptunium, and their order, may be quite different, or they may vanish.", "r²SCAN puts the filled 5f levels of neptunium too high and the empty ones too low, so the real gap may be much wider than r²SCAN's, as it was by 1.5 to 2 eV in our tests of three dioxides.", "r²SCAN+rVV10 can choose the wrong magnetic order, or give one to a crystal that really has none."], "caution": "The crystal's structure or ground state is in some doubt; see the notes after the results.", "values": {"band_gap_eV": 3.01, "gap_type": "indirect", "least_direct_gap_eV": 3.06, "band_gap_with_spin_orbit_eV": null}, "structure": {"cell": {"a": 4.128, "b": 12.625, "c": 9.15}, "sites": [["Np", "4c", 0, 0.2415, 0.25], ["Br", "4c", 0, 0.5786, 0.25], ["Br", "8f", 0, 0.1449, 0.565]], "relaxed_in": "r²SCAN+rVV10", "starting_structure": "a calculated one from the Materials Project"}, "ground_state": {"method": "r²SCAN+rVV10", "program": "dft", "energy_above_hull_meV_per_atom": 8, "band_gap_eV": 1.73, "band_gap_with_spin_orbit_eV": 1.52, "magnetic_order": "antiferromagnetic"}, "notes_on_the_results": {"notes": ["HSE06 with spin–orbit coupling isn't set up here for magnets. The change that the coupling makes in r²SCAN+rVV10 would leave a gap of 2.80 eV, but what it does to this partly filled shell there needn't hold in HSE06.", "The remaining notes are on the crystal's structure and ground state.", "The crystal lies 8 meV per atom above another structure of this formula, a measured one (COD 1536873) in space group P6_3/m.", "In its magnetic order, a distortion shifts atoms by up to 0.02 Å, which is averaged out in the structure that is given."]}, "run_times": {"this_property": ["HSE06 single point with band energies, 2 runs (16 atoms, 15 k-points, bands at 7 k-points, spin-polarised): 8.5 to 10 min each on 16 vCPUs (AMD EPYC).", "PBEsol+U single point, 2 runs (16 atoms, 12 k-points, spin-polarised): 27 s to 1.7 min each on 4 vCPUs (AMD EPYC).", "PBEsol+U search for the lowest filling of the orbitals (16 atoms, 12 k-points, spin-polarised, light settings): 3.0 min on 4 vCPUs (AMD EPYC).", "Together these used 5.3 vCPU-hours."]}}